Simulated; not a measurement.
{"formula": "Ag2BeSiSe4", "space_group": "I-4", "property": "Pockels effect", "method": {"name": "r²SCAN perturbation theory for χ⁽²⁾, the Raman tensors, the Born charges and the vibrations at Γ, in a clamped cell at 0 K and at low optical frequency", "program": "The DFT code, with our own scripts for combining those by Veithen, Gonze and Ghosez's formula", "known_error": "In our tests on ten bulk crystals with gaps over 1.5 eV in r²SCAN, a main entry was typically 16% from the measured one and 0.6 to 1.3 times it, but three or four times off against films of AlN and GaN, and other entries were rougher."}, "notes": ["r is in Voigt's notation, with x, y and z along a, b and c. Symmetry gives the entries that aren't listed, and all change sign in the inverted crystal.", "Each largest value is over all polarisations of the light and directions of the field. The field's sense, which isn't given, is the one that makes r positive, and its parts' signs follow that.", "A field E changes the refractive index n by −n³rE/2.", "The remaining notes are on the crystal's structure and ground state.", "r²SCAN puts Cu's and Ag's filled d levels too high, so such a compound's gap is typically 0.6 to 1.1 eV too narrow, and can close."], "values": {"largest_r_pm_per_V": 3.35, "largest_n3r_pm_per_V": 60.0, "largest_n3r_over_the_permittivity_along_the_field_pm_per_V": 6.39, "of_the_largest_r": {"light_polarised": "at θ = 51° from z and φ = 35° from x", "field": "at θ = 62° from z and φ = 44° from x", "electrons_part_pm_per_V": 2.34, "ions_part_pm_per_V": 1.01, "clamped_permittivity_along_the_field": 9.44, "vibrations_that_give_most": [{"frequency_cm-1": 169, "part_pm_per_V": 0.28, "kinetic_energy": "78% on Se and 14% on Ag"}, {"frequency_cm-1": 101, "part_pm_per_V": 0.28, "kinetic_energy": "53% on Ag and 39% on Se"}, {"frequency_cm-1": 28, "part_pm_per_V": 0.18, "kinetic_energy": "67% on Ag and 32% on Se"}]}, "r_pm_per_V": {"r41": -2.98, "r63": -2.43, "r13": -0.85, "r51": -0.57}, "electrons_parts_pm_per_V": {"r41": -1.93, "r63": -1.8, "r13": -0.83, "r51": -0.89}, "ions_parts_pm_per_V": {"r41": -1.06, "r63": -0.64, "r13": -0.01, "r51": 0.32}, "refractive_indices_for_light_polarised": {"across c": 2.651, "along c": 2.561}}, "structure": {"cell": {"a": 5.907, "c": 10.243}, "sites": [["Ag", "2a", 0, 0, 0], ["Ag", "2c", 0, 0.5, 0.25], ["Be", "2b", 0, 0, 0.5], ["Si", "2d", 0, 0.5, 0.75], ["Se", "8g", 0.1946, 0.2484, 0.6219]], "relaxed_in": "r²SCAN", "starting_structure": "a calculated one from the Alexandria database"}, "ground_state": {"method": "r²SCAN", "program": "dft", "energy_above_hull_meV_per_atom": 17, "magnetic_order": "none"}, "notes_on_the_results": {"notes": ["The electrons' response keeps r²SCAN's own gap, which is about 1.9 eV on its k-mesh, though a mesh can miss the band edges. The cell is clamped, as above its acoustic resonances, so the part that a piezoelectric strain adds is left out.", "The product n³r is largest for about the same light and field as r.", "The ratio of n³r to the clamped permittivity along the field is largest for about the same light and field as r."]}, "run_times": {"this_property": ["r²SCAN DFPT Raman tensors and χ⁽²⁾ with their ground state (8 atoms, 4×4×4 k-mesh, 7×7×7 k-mesh for the density and further k-points of its own for the field's response): 4.2 min on 16 vCPUs (AMD EPYC).", "r²SCAN DFPT Γ-point phonons, permittivity and Born charges with their ground state (8 atoms, 5×5×5 k-mesh, further k-points of its own for the field's response): 58 s on 16 vCPUs (AMD EPYC).", "Together these used 82 vCPU-minutes."]}}